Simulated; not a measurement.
{"formula": "Sr2Ni4SnGe3", "space_group": "P-4m2", "property": "orbital make-up of the electronic states", "method": {"name": "r²SCAN, with Löwdin's projections of the states", "program": "our DFT code", "known_error": "In our tests on 61 crystals, our DFT code and VASP agreed within 0.05 eV on a centre and 1 point on a share nine times in ten, but another choice of orbitals often changes a share by 10 to 60% of itself, and typically moves a centre by 0.1 eV, or by 0.3 for an early metal's d and 0.7 for a metal's p."}, "notes": ["Our DFT code projects the states on free atoms' orbitals, made orthogonal by Löwdin's method, and our own script averages over energy, so counts and shares are approximate.", "A shell's centre is the mean energy of the middle 80% of its filled states, over all its element's atoms, and its marks are the means around their 10% and 90% points. Its count includes its share of the bonds, so a formally empty shell has one too.", "Energies are from the Fermi level, and states are counted down to −12 eV, or −17 for Sn 5s, Sn 5p, Ge 4s and Ge 4p. A shell may have gaps between its marks, so its centre is a mean and needn't be a level. Weight in a distant band can pull a mark far out, and the centre too.", "Densities of states are of both spins, and are converged to about 5%, except beside narrow peaks and in dips. Those at the Fermi level are averaged over about 0.1 eV, so beside a steep edge they take in its tail.", "The rest of the states lies in shells that aren't named, such as most elements' outer s, or in no orbital, as between the atoms. Most metals' empty p shells aren't projected on, so their neighbours' counts and shares take in part of that weight.", "The empty d shell of Sr is projected on for the shares, and not for the counts.", "The d shell of Sr is wide enough to take in part of the neighbours' states, so its weight at the Fermi level can be too high.", "These states are calculated without spin–orbit coupling, which would split Sn 5p."], "structure": {"cell": {"a": 4.249, "c": 9.992}, "sites": [["Sr", "2g", 0, 0.5, 0.2406], ["Ni", "1a", 0, 0, 0], ["Ni", "1b", 0.5, 0.5, 0], ["Ni", "2g", 0, 0.5, 0.6384], ["Sn", "1c", 0.5, 0.5, 0.5], ["Ge", "1d", 0, 0, 0.5], ["Ge", "2g", 0, 0.5, 0.8863]], "relaxed_in": "r²SCAN", "starting_structure": "a calculated one from the Alexandria database"}, "values": {"filled_shells": {"Ni 3d": {"electrons_per_atom": 8.9, "centre_eV": -1.83, "lower_mark_eV": -3.1, "upper_mark_eV": -0.8}, "Sn 5s": {"electrons_per_atom": 1.5, "centre_eV": -7.69, "lower_mark_eV": -10.5, "upper_mark_eV": -3.0}, "Sn 5p": {"electrons_per_atom": 3.0, "centre_eV": -3.2, "lower_mark_eV": -7.5, "upper_mark_eV": -0.6}, "Ge 4s": {"electrons_per_atom": 1.6, "centre_eV": -8.78, "lower_mark_eV": -10.2, "upper_mark_eV": -4.3}, "Ge 4p": {"electrons_per_atom": 3.3, "centre_eV": -3.02, "lower_mark_eV": -5.2, "upper_mark_eV": -0.6}}, "states_at_the_fermi_level_per_eV_per_atom": 0.56, "mean_states_per_eV_per_atom_in_ranges_from_the_fermi_level": {"−1.5 to 0 eV": 0.9, "−0.3 to 0 eV": 0.65, "0 to 0.3 eV": 0.49, "0 to 1.5 eV": 0.43}, "shares_at_the_fermi_level_percent": {"Ni 3d": 45, "Ge 4p": 25, "Sr 4d": 15, "Sn 5p": 6, "Ge 4s": 2, "Sn 5s": 1, "the rest": 6}, "states_at_the_fermi_level_per_eV_per_atom_of_its_element": {"Sr 4d": 0.42, "Ni 3d": 0.63, "Sn 5s": 0.04, "Sn 5p": 0.35, "Ge 4s": 0.04, "Ge 4p": 0.48}}, "ground_state": {"method": "r²SCAN", "program": "our DFT code", "energy_above_hull_meV_per_atom": 64, "magnetic_order": "none"}, "notes_on_the_results": {"notes": ["Within 1.5 eV of the Fermi level the density of states, per eV and atom and averaged over about 0.1 eV, is highest (2.33) at the lower end of that range. Within 1.5 eV of the Fermi level it is lowest (0.30) at the upper end of that range."]}, "run_times": {"this_property": ["Our DFT code, r²SCAN single point with density of states, 2 runs (10 atoms, 324 k-points, 1,792-point k-mesh for the density of states): 41 to 44 s each on 16 vCPUs (AMD EPYC).", "Of these, the runs added for the analysis of the shells (methods run: r²SCAN) used 11 vCPU-minutes.", "Of these, the runs added for the analysis of the Fermi level (methods run: r²SCAN) used 12 vCPU-minutes.", "A calculation may also rest on runs that weren't added for it."]}}